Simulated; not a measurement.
{"formula": "KTcO4", "space_group": "I4_1/a", "property": "point defect", "of": {"defect": "interstitial Tc"}, "method": {"name": "r²SCAN supercell at one k-point, searched from several starting structures in PBEsol, corrected for its size, and set against HSE06's band edges", "program": "VASP 6.6.1, with our DFT code for the band edges and the permittivity, and pydefect 0.10.1 for the correction"}, "notes": ["Charges from +5 to −1 were calculated, in a supercell of 60 atoms whose images lie 10.9 Å apart. There, at one mean-value k-point, away from Γ, VASP relaxed 20 defect structures with PBEsol, and then, with r²SCAN, the best at each charge that the defect held. A relaxation stops, often at its first step in the second functional, once it is predicted to gain under 4 meV more in the first or 8 meV in the second, and that gain is counted. One that runs out of steps may have up to 50 meV left. The size correction (after Kumagai and Oba) uses a static permittivity of 4.8 to 5.6 by axis.", "Each charge's spin was chosen at a k-point that splits degenerate levels, and in PBEsol unless another came close there, so a higher one may be the true one. Only its likeliest places were calculated, so a lower one may have been missed. Only the nearest neighbours are listed, so longer bonds may be left out.", "The remaining notes are on the crystal's structure and ground state.", "The gap in r²SCAN is typically 20 to 30% too narrow, by our tests."], "caution": "Some of these results are doubtful; see the notes after them.", "values": {"stable_charges": null, "transition_levels": null, "formation_energy_with_fermi_level_at_valence_band_top_eV": null, "formation_energy_with_fermi_level_in_mid_gap_eV": null}, "structure": {"origin_choice": 2, "cell": {"a": 5.657, "c": 12.62}, "sites": [["K", "4a", 0, 0.25, 0.125], ["Tc", "4b", 0, 0.25, 0.625], ["O", "16f", 0.1198, 0.0314, 0.7024]], "relaxed_in": "r²SCAN", "starting_structure": "a calculated one from the Materials Project"}, "ground_state": {"method": "r²SCAN", "program": "our DFT code", "energy_above_hull_meV_per_atom": 0, "magnetic_order": "none"}, "notes_on_the_results": {"notes": ["The band edges are HSE06's, by our DFT code, 4.8 eV apart. Aligned by the mean electrostatic potential, HSE06's valence-band top lies 0.70 eV below r²SCAN's, and its conduction-band bottom 0.35 eV above r²SCAN's, whose gap is 3.72 eV with the supercell's settings. Unless it is said below, a deep level stays put while those edges move, so its depth changes by that edge's shift.", "The defect's levels aren't settled, since at a charge of +5, +4 and +3 the whole cell rearranged. Started from the same rearrangement, the perfect supercell gains nothing that matters in PBEsol, so the rearrangement is the defect's own, and reaches too far for this cell.", "The study goes on without counting those runs of the defect, so none of the numbers below is settled. That leaves no calculated state at a charge of +5, though one there may be stable. It may lie far lower, so any formation energy below may be far too high, and any charge beyond those that were calculated is a guess. As the Fermi level rises through the gap, the defect's charge goes from +3 to +2, then +1, then 0. (+3/+2) lies 1.13 eV above the valence-band top and 3.64 eV below the conduction-band bottom. (+2/+1) lies 1.87 eV above the valence-band top and 2.90 eV below the conduction-band bottom. (+1/0) lies 3.65 eV above the valence-band top and 1.12 eV below the conduction-band bottom.", "At a charge of +3, it has 5 O at 1.77 to 2.08 Å, and one K atom has moved 1.2 Å away from it. At a charge of +2, with one unpaired electron and 69% of the atoms' spin on one Tc, it has 6 O at 1.98 to 2.11 Å, and one O atom has moved 1.0 Å towards it. At a charge of +1, it has 6 O at 2.03 to 2.08 Å and 1 Tc at 2.48 Å, and 4 O atoms have moved 0.8 to 0.9 Å off their sites. At a charge of 0, with one unpaired electron and 75% of the atoms' spin on one Tc, it has 6 O at 2.02 to 2.14 Å and 1 Tc at 2.45 Å, and 3 O atoms have moved 0.6 to 0.8 Å off their sites.", "Formation energy, not settled: 1.51 eV with the Fermi level in mid-gap (−3.87 eV at the valence-band top and 2.78 eV at the conduction-band bottom), under the conditions of growth that favour the defect most, with a chemical potential, counted from the element at 0 K, of −0.94 eV for Tc, in equilibrium with solid K₃Tc₂O₈ (structure by analogy) and solid TcO₂ from the Materials Project. Under the conditions that favour it least, it costs 3.70 eV more. Where the energy is below zero, the defect would form until it had moved the Fermi level.", "At a charge of +2 the defect can capture an electron from the conduction-band bottom, which frees 2.90 eV. Its luminescence isn't settled, since its levels aren't, so these numbers are only for information. The atoms then move, by 7.8 amu^½ Å in mass-weighted distance, and give 1.13 eV to phonons, so the emission peaks at 1.77 eV. Of that relaxation, 0.34 eV is the correction for the cell's size, mostly for the ions' polarisation beyond it. The motion and its forces are only those within the cell. By the forces that set off that motion, the phonons' mean energy is 38 meV, and so the Huang–Rhys factor is 29. That makes the band 0.49 eV wide at half its height in the cold, and 0.62 eV at 300 K. The two states' parabolas cross 0.69 eV up, which is the classical barrier to capture without light. Any error in HSE06's gap passes into these energies.", "At a charge of +5, +4 and +3 at least one starting structure didn't settle, or rearranged the whole cell, and is left out. Where Tc has a partly filled d or f shell, its levels are less sure, since r²SCAN misplaces such a shell.", "These further numbers aren't settled. States at a charge of +5, +4 and +3 aren't counted, since the whole cell rearranged. If they are counted, then by r²SCAN's own states, at +5, +4, +3, +2, +1, 0 and −1, (+5/+4) lies 0.18 eV above the valence-band top, (+4/+3) lies 0.45 eV above the valence-band top and (+3/+2) lies 1.14 eV above the valence-band top.", "The remaining notes are on the crystal's structure and ground state.", "Learned potentials relaxed some other structures of this formula and put them higher, and DFT didn't calculate them, so one may still be lower."], "on_the_method": {"known_error": "This sort of defect wasn't checked systematically, but donors' levels deeper than 0.1 eV were 0.4 eV from measured ones on average, and anion vacancies' 0.6 eV; formation energies were 0.5 eV off for Schottky and Frenkel pairs, nearly all in halides, and a like calculation of neutral oxygen vacancies was 0.8 eV off."}}, "run_times": {"this_property": ["Our DFT code, r²SCAN single point (12 atoms, 4×4×4 k-mesh): 7 s on 4 vCPUs (AMD EPYC).", "Our DFT code, HSE06 single point (12 atoms, 32 k-points): 39 s on 16 vCPUs (AMD EPYC).", "Our DFT code, r²SCAN single point with band energies (12 atoms, 5×5×5 k-mesh, bands at 4 k-points): 7 s on 4 vCPUs (AMD EPYC).", "Our DFT code, r²SCAN DFPT Γ-point phonons, permittivity and Born charges with their ground state (12 atoms, 4×4×4 k-mesh, further k-points of its own for the field's response): 20 s on 16 vCPUs (AMD EPYC).", "pydefect, finite-size charge corrections, 28 runs: 2 to 3 s each on 4 vCPUs, summing to 64 s.", "Its runs, timed or not, include those on the perfect crystal, and any on an element, but not those behind its hull of competing phases."]}}